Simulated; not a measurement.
{"fragment": "SiH4", "formula": "SiH4", "face": "CsCl-type RuSi(110)", "about": "Part of a network of reactions for the thermal atomic layer deposition of RuSi on itself. The slab was cut from the crystal at rev-vdW-DF2's lattice (a = 2.931 Å), and is 6.3 Å thick, with its lowest 50% of atoms held and Ru and Si outermost. In rev-vdW-DF2 it had the lowest surface energy of 8 endings of 5 low-index faces that aren't polar, each in its smallest cell, at chemical potentials midway between those of the film's equilibria with its two neighbouring solids. In rev-vdW-DF2's tests of this slab with Cl, CO and an adatom, a finer k-mesh than the energies' moved an energy of adsorption by up to 0.03 eV (1.5%), a wider cell (where the site was the same) by 0.02 eV (1.1%), and more held layers by 0.04 eV (2.2%), where the percentages are of those energies' mean size. The film is taken to be this form of the crystal, though it may grow in another, or be amorphous.", "method": "Plane-wave PAW DFT. rev-vdW-DF2 made the structures and vibrations, from starts that learned potentials proposed, and r²SCAN+rVV10, optB88-vdW and RPBE are single points on those structures. optB88-vdW is close kin to rev-vdW-DF2, so their agreement shows little, and RPBE has no dispersion, so it binds large fragments too weakly. A star marks what is adsorbed. Each fragment is alone in its cell on a clean face, where a film that grows is crowded and rough. Energies are electronic, with no zero-point energy unless they say so. The slab is Ru32Si32, with its lowest 32 atoms held, in a cell of 0.97 nm² by 22.5 Å, with a dipole correction. Its k-mesh is 2×2 shifted for structures and 3×3 for energies, which are extrapolated from a Gaussian smearing of 0.2 eV. Each energy had a search for lower electronic states. rev-vdW-DF2's also tested for a magnet, and the other methods have spin only where it found one. Free molecules and solids were relaxed in rev-vdW-DF2 too, in cells and meshes of their own, and each method has one cutoff for them and the slab. Atoms count as bonded within 1.22 times the sum of their covalent radii plus 0.1 Å, and hollows of different stacking aren't told apart. Wavenumbers are with the slab held still, so by the reduced mass the stretch of a bond to one of its atoms is too low, by up to about half where that atom is much the lighter.", "search": "The learned potential PET-MAD relaxed 32 starts, which were made by bringing the free molecule down onto the face, and as that could put its centre on the slab, 24 more that were docked. It then tried 16 changes to the lowest. Another learned potential relaxed 96 more starts. DFT relaxed 2 of the proposed structures.", "known_errors": ["Against 9 binding energies of H, O and small molecules on Ru, Rh and Ir, derived from measurements, the mean absolute error was 0.33 eV (29% of the mean size) in rev-vdW-DF2, 0.49 (43%) in r²SCAN+rVV10, 0.33 (29%) in optB88-vdW and 0.29 (25%) in RPBE. In rev-vdW-DF2, all of them were too strong. RPBE's error is mostly that of NH₃ and two alkanes, which it binds too weakly or not at all. In rev-vdW-DF2, 7 differences between them of over 0.2 eV (0.61 on average) were 25% off, and 100% had the right sign. So rev-vdW-DF2 missed our pass mark (0.2 eV and 25%, with differences under 50% off and 85% right in sign). Trends between faces are barely tested. No measured case had a halogen, a precursor or a large ligand, or was on Mo or a compound.", "A random 75 early fragments were searched again, about three times as hard and from another seed. In rev-vdW-DF2 that found a state over 0.1 eV lower (3% of a mean formation energy) in 6 of them, by at most 0.8 eV. The larger ones among them had had about 50 to 65 starts on PET-MAD, where later ones have 112."], "first_starts_that_became_something_else_on_PET-MAD": {"SiH3* + H*": 7}, "adsorption_energy_eV": {"reaction": "SiH4(g) → SiH4*", "rev-vdW-DF2": -1.57, "r²SCAN+rVV10": -1.78, "optB88-vdW": -1.37, "RPBE": -0.94, "range": "0.84 eV, 59% of their mean size (0.41 eV without RPBE)", "signs": "agree"}, "desorption": {"about": "Whole, by detailed balance with an ideal gas, assuming that every collision sticks with no barrier, on 15 sites a nm². It may react sooner. The adsorbate's atoms vibrate harmonically on a rigid slab, with imaginary modes and those under 50 cm⁻¹ raised to that, which understates the entropy of what is loosely bound.", "°C": [200, 300, 400], "rev-vdW-DF2_zero_point_change_on_adsorbing_eV": 0.02, "free_energy_of_adsorption_at_10_Pa_eV": {"rev-vdW-DF2": [-0.43, -0.19, 0.04], "r²SCAN+rVV10": [-0.64, -0.41, -0.18], "optB88-vdW": [-0.23, 0.01, 0.24], "RPBE": [0.2, 0.43, 0.67]}, "log10_rate_constant_per_s": {"rev-vdW-DF2": [-0.4, 2.4, 4.4], "r²SCAN+rVV10": [-2.7, 0.5, 2.8], "optB88-vdW": [1.7, 4.2, 5.9], "RPBE": [6.3, 7.9, 9.1], "range": [9.0, 7.4, 6.3], "range_without_RPBE": [4.4, 3.7, 3.1]}}, "in_rev-vdW-DF2": {"bonded": "Si to 2 Ru; H to 1 Ru (×2)", "bonds_to_the_slab_Å": {"Si1–Ru(s)": [2.46, 2.46], "H4–Ru(s)": [1.69], "H5–Ru(s)": [1.69]}, "own_bonds_Å": {"Si1–H2": 1.49, "Si1–H3": 1.49, "Si1–H4": 1.8, "Si1–H5": 1.8}, "bader_charge_e": 0.07, "bader_charges_e": {"Si1": 2.04, "H2": -0.65, "H3": -0.65, "H4": -0.34, "H5": -0.34}, "work_function_eV": {"clean": 5.14, "with_it": 4.92}, "d_band_centre_of_the_bonded_atoms_when_clean_eV": -1.33, "largest_move_of_a_slab_atom_Å": 0.17, "wavenumbers_cm-1": "112 181 296 319 383 539 642 685 860 897 940 1695 1718 2133 2135", "structure_Å": "Si1 0.00 0.00 2.00; H2 -0.98 0.70 2.89; H3 0.98 -0.70 2.89; H4 -1.02 -1.45 1.69; H5 1.02 1.45 1.69; Ru(s) 0.84 1.19 0.03; Ru(s) -0.85 -1.19 0.03"}, "doubts": ["Some of these results are doubtful; see the notes after them."], "notes_on_the_results": {"doubts": ["In DFT 1 of its 2 starts didn't stay whole, and the lowest of those became SiH3* + H*, so this minimum may be a high and short-lived one, whose energy is no guide to how strongly the face binds it."]}, "run_times": ["a search for a fragment's poses with the learned potential PET-MAD (69 atoms): 266 s on 16 vCPUs (AMD EPYC).", "relaxations with a learned potential, and not DFT (69 atoms): 6 s on one shared H100.", "rev-vdW-DF2 relaxation of a slab, 3 runs (64 to 69 atoms): 22 to 88 s each on 16 vCPUs (AMD EPYC).", "rev-vdW-DF2 single point on a slab, with a search for lower electronic states, 3 runs (64 to 69 atoms): 13 to 244 s each on 16 vCPUs (AMD EPYC).", "r²SCAN+rVV10 single point on a slab, with a search for lower electronic states, 2 runs (64 to 69 atoms): 57 to 141 s each on 16 vCPUs (AMD EPYC).", "optB88-vdW single point on a slab, with a search for lower electronic states, 2 runs (64 to 69 atoms): 25 to 61 s each on 16 vCPUs (AMD EPYC).", "RPBE single point on a slab, with a search for lower electronic states, 2 runs (64 to 69 atoms): 15 to 39 s each on 16 vCPUs (AMD EPYC).", "rev-vdW-DF2 force constants of an adsorbate by finite differences in the DFT code (69 atoms): 302 s on 16 vCPUs (AMD EPYC)."]}